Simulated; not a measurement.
{"formula": "MgScRhO4", "space_group": "Imma", "property": "surface energy and band edges", "of": {"face": "(1 1 0)", "terminations": ["2 O, with ScRh at 0.10 Å beneath it as cut", "Mg, with 2 O at 0.99 Å beneath it as cut"]}, "method": {"name": "r²SCAN on a slab", "program": "dft"}, "notes": ["The cut breaks 5.5 Mg–O (1.95 to 2.02 Å), 5.5 Rh–O (2.07 Å) and 5.5 Sc–O (2.09 Å) bonds per nm², for the two new faces together.", "The slab's two sides differ, so its energy and stress are their means, and any pair of numbers is in the order of the terminations.", "The slab is bare and stoichiometric. A learned potential (PET-OMat) chose its cut.", "The remaining notes are on the crystal's structure and ground state.", "In our tests on compounds of Rh, Ir, Pd, Pt or Au with oxygen or a halogen, the gap in r²SCAN was typically 30 to 50% narrower than HSE06's, which may itself be too wide."], "caution": "Some of these results are doubtful; see the notes after them.", "values": {"mean_surface_energy_J_per_m2": null, "ionisation_energy_eV": null, "electron_affinity_eV": null}, "structure": {"cell": {"a": 6.171, "b": 6.168, "c": 8.376}, "sites": [["Mg", "4e", 0, 0.25, 0.6334], ["Sc", "4c", 0.25, 0.25, 0.25], ["Rh", "4a", 0, 0, 0], ["O", "8h", 0, 0.0215, 0.2471], ["O", "8i", 0.2249, 0.25, 0.9969]], "relaxed_in": "r²SCAN", "starting_structure": "a calculated one from the Alexandria database", "slab": {"atoms": 70, "thickness_A": 21.8, "surface_cell": {"a": 6.05, "b": 6.05, "gamma": 92.3}}}, "ground_state": {"method": "r²SCAN", "program": "dft", "energy_above_hull_meV_per_atom": 9, "magnetic_order": "none"}, "notes_on_the_results": {"notes": ["As cut, the slab has an electric field inside, from a polar cut or from charge that passes between its sides, and it wasn't relaxed. Another termination of this face needn't have one. Such a field tilts a slab's levels, and makes its energy depend on its thickness. So its figures are unreliable, and none is given as a value."], "on_the_method": {"known_error": "None applies, since it gives no value."}}, "run_times": {"this_property": ["The learned potential PET-OMat, first guess at the structure, which DFT may not use (14 atoms): 7 s on 4 vCPUs (AMD EPYC).", "The learned potential PET-OMat, screening and relaxations of candidate slabs, 3 runs (at most 128 atoms): from 2.1 min (1 face) to 8.9 min (12 faces) on 16 vCPUs (AMD EPYC), summing to 14 min.", "r²SCAN single point, 21 runs: from 10 s (28 atoms, 128 k-points) to 6.7 min (140 atoms, 45 k-points, cell with vacuum) on 16 vCPUs, summing to 26 min.", "r²SCAN single point, 3 runs: from 5 s (14 atoms, 96 k-points) to 12 s (28 atoms, 48 k-points) on 4 vCPUs (AMD EPYC), summing to 24 s.", "r²SCAN relaxation in a fixed cell, 6 runs (cell with vacuum): from 32 s (84 atoms, 4 k-points, 5 steps) to 2.2 min (140 atoms, 12 k-points, 5 steps) on 16 vCPUs, summing to 7.9 min.", "r²SCAN single point with band energies, 3 runs (140 atoms, cell with vacuum): from 2.4 min (15 k-points, bands at 14 k-points) to 3.6 min (16 k-points, bands at 16 k-points) on 16 vCPUs (AMD EPYC), summing to 9.0 min.", "r²SCAN single point with band energies, 2 runs (14 atoms, bands at 1 k-point): 3 s (48 k-points) and 4 s (108 k-points) on 4 vCPUs (AMD EPYC).", "HSE06 single point with band energies (14 atoms, 108 k-points, bands at 1 k-point): 17 s on 16 vCPUs (AMD EPYC).", "HSE06 single point, 3 runs (84 atoms, cell with vacuum): from 96 s (4 k-points) to 4.5 min (6 k-points) on 16 vCPUs (AMD EPYC), summing to 8.8 min.", "Together these used 18 vCPU-hours.", "These runs were for 5 cuts of its faces together."]}}